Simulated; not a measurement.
{"formula": "Ba2OBr2", "space_group": "Ibam", "property": "Seebeck coefficient against doping and temperature", "of": {"carriers": "electrons"}, "method": {"name": "Boltzmann equation at a constant relaxation time, on r²SCAN's bands with spin–orbit coupling and without rVV10", "program": "The DFT code and BoltzTraP2 26.3.1", "known_error": "In our only tests with gaps over 1 eV in r²SCAN, on three oxides and TiCoSb, whose gaps reach 2.2 eV, it fell short of all 14 measured coefficients, typically by a third."}, "notes": ["BoltzTraP2 interpolated the bands from 110 k-points that symmetry leaves distinct, and misses further points near the edges by about 1 meV.", "Each mass is that of one parabolic band with as many electrons and the same conductivity or Seebeck coefficient.", "The values without an axis are for grains of all orientations side by side.", "While one sign of carrier conducts, the coefficient depends on how the relaxation time changes with energy, and not on its length. The second set of values has scattering in proportion to the density of states, which in doped crystals missed measurements by more, nearly always falling short, and sometimes had the wrong sign.", "The highest power factor is sought among the dopings of 10¹⁷ to 10²¹ per cm³ that give the coefficient the carriers' own sign, and leave the Fermi level within 0.5 eV of the gap.", "Doping only moves the Fermi level in the static crystal's bands, which is crude at 10²¹ per cm³. Phonon drag and polarons are left out, and whether the crystal can be so doped or so heated isn't calculated.", "The remaining notes are on the crystal's structure and ground state.", "The gap in r²SCAN+rVV10 is typically 20 to 30% too narrow, by our tests."], "caution": "Some of these results are doubtful; see the notes after them.", "structure": {"cell": {"a": 7.181, "b": 13.111, "c": 6.575}, "sites": [["Ba", "8j", 0.187, 0.099, 0], ["O", "4a", 0, 0, 0.25], ["Br", "8j", 0.1551, 0.3527, 0]], "relaxed_in": "r²SCAN+rVV10", "starting_structure": "a calculated one from the Materials Project"}, "values": {"net_doping_per_cm3": [1e+18, 1e+19, 1e+20, 1e+21], "seebeck_coefficient_microvolt_per_K": {"300 K": [-427, -234, -80, null], "600 K": [-517, -321, -142, null], "900 K": [-572, -375, -188, null]}, "seebeck_coefficient_with_scattering_by_density_of_states_microvolt_per_K": {"300 K": [-378, -191, -54, null], "600 K": [-469, -274, -104, null], "900 K": [-520, -324, -141, null]}, "seebeck_coefficient_by_axis_microvolt_per_K": {"a": {"300 K": [-427, -235, -80, null], "600 K": [-518, -322, -143, null], "900 K": [-574, -377, -191, null]}, "b": {"300 K": [-427, -234, -80, null], "600 K": [-517, -320, -142, null], "900 K": [-571, -373, -186, null]}, "c": {"300 K": [-427, -234, -80, null], "600 K": [-517, -321, -141, null], "900 K": [-572, -374, -188, null]}}, "conductivity_over_relaxation_time_1e18_per_ohm_m_s": {"300 K": [0.048, 0.48, 4.7, null], "600 K": [0.047, 0.47, 4.6, null], "900 K": [0.046, 0.46, 4.5, null]}, "conductivity_over_relaxation_time_by_axis_1e18_per_ohm_m_s": {"a": {"300 K": [0.034, 0.34, 3.3, null], "600 K": [0.033, 0.33, 3.3, null], "900 K": [0.033, 0.33, 3.2, null]}, "b": {"300 K": [0.053, 0.53, 5.2, null], "600 K": [0.052, 0.52, 5.1, null], "900 K": [0.051, 0.51, 5.0, null]}, "c": {"300 K": [0.057, 0.57, 5.6, null], "600 K": [0.056, 0.56, 5.5, null], "900 K": [0.055, 0.55, 5.4, null]}}, "fermi_level_above_the_conduction_band_bottom_eV": {"300 K": [-0.06, 0.0, 0.12, null], "600 K": [-0.18, -0.06, 0.11, null], "900 K": [-0.32, -0.14, 0.08, null]}, "conductivity_mass_in_electron_masses": {"300 K": [0.59, 0.59, 0.6, null], "600 K": [0.6, 0.6, 0.61, null], "900 K": [0.61, 0.61, 0.62, null]}, "seebeck_mass_in_electron_masses": {"300 K": [0.6, 0.6, 0.6, null], "600 K": [0.6, 0.6, 0.61, null], "900 K": [0.61, 0.61, 0.62, null]}, "highest_power_factor_over_relaxation_time_1e10_W_per_m_K2_s": {"300 K": 3.3, "600 K": 9.4, "900 K": 18}, "doping_at_that_power_factor_per_cm3": {"300 K": 4e+19, "600 K": 1e+20, "900 K": 3e+20}, "seebeck_coefficient_at_that_power_factor_microvolt_per_K": {"300 K": -130, "600 K": -127, "900 K": -113}, "gap_of_these_bands_eV": 3.52}, "ground_state": {"method": "r²SCAN+rVV10", "program": "dft", "energy_above_hull_meV_per_atom": 0, "magnetic_order": "none"}, "notes_on_the_results": {"notes": ["The bands have a gap of 3.52 eV, against a gap of 3.53 eV without spin–orbit coupling.", "Within 0.3 eV of their bottom, the conduction bands have minima at the zone-boundary point k = (0, 1, 0) (one valley). Here k is in the reciprocal axes of the conventional cell. Valleys with a barrier of under 15 meV between them count as one.", "A null Seebeck coefficient at one doping is where the Fermi level would lie over 0.5 eV beyond the gap, which wasn't calculated."]}, "run_times": {"this_property": ["r²SCAN single point, 2 runs (10 atoms): 8 s (32 k-points) and 10 s (128 k-points) on 4 vCPUs (AMD EPYC).", "r²SCAN single point with band energies, 2 runs (10 atoms, 32 k-points): 10 s (bands at 17 k-points) and 19 s (bands at 60 k-points) on 4 vCPUs (AMD EPYC).", "r²SCAN+SOC single point with band energies, 3 runs (10 atoms, 32 k-points): from 14 s (bands at 30 k-points) to 26 s (bands at 87 k-points) on 16 vCPUs (Intel Xeon), summing to 54 s.", "BoltzTraP2, band interpolation and Boltzmann transport (10 atoms, 8 bands, 110 irreducible k-points): 6 s on 4 vCPUs (AMD EPYC).", "BoltzTraP2, band interpolation and search for valleys (10 atoms, 8 bands, 110 irreducible k-points): 2 s on 4 vCPUs (Intel Xeon).", "Together these used 18 vCPU-minutes."]}}